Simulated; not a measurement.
{"formula": "IrSi3", "space_group": "P6_3mc", "property": "relaxed structure and ground state", "method": {"name": "r²SCAN+rVV10", "program": "dft", "spin_orbit_shift_from": {"band gap": "r²SCAN+rVV10+SOC", "formation energy": "r²SCAN+rVV10+SOC"}, "in_general": "The crystal is relaxed with density functional theory in a plane-wave PAW code, using r²SCAN+rVV10, with spin. That is r²SCAN, a meta-GGA functional, with the nonlocal rVV10 term for dispersion forces. DFT starts from a learned potential's guess (PET-MAD or PET-OMat) where that lies near the starting structure, and from the starting structure too where the guess goes far. A few collinear magnetic orders are tried wherever a moment survives, and the relaxation keeps the starting symmetry unless such an order lowers it. All this is at 0 K, for perfectly ordered crystals, without zero-point energy, spin–orbit coupling or a Hubbard U."}, "structure": {"cell": {"a": 4.723, "c": 6.352}, "sites": [["Ir", "2b", "1/3", "2/3", 0], ["Si", "6c", 0.1677, 0.8323, 0.3292]], "relaxed_in": "r²SCAN+rVV10", "starting_structure": "a calculated one from the Materials Project", "before_relaxation": {"space_group": "P6_3mc", "cell": {"a": 4.778, "c": 6.423}, "sites": [["Ir", "2b", "1/3", "2/3", 0], ["Si", "6c", 0.1673, 0.8327, 0.3268]]}}, "values": {"volume_Å3_per_atom": 15.34, "density_g_per_cm3": 7.48, "formation_energy_eV_per_atom": 0.097, "cohesive_energy_eV_per_atom": 5.41, "band_gap_eV": 0.0, "formation_energy_with_spin_orbit_eV_per_atom": 0.102, "band_gap_with_spin_orbit_eV": 0.0, "magnetic_order": "none"}, "notes_on_the_results": {"notes": ["Relaxed IrSi₃: space group P6_3mc, 8 atoms in the primitive cell, 15.34 Å³ per atom, 7.48 g/cm³", "Neighbours: Ir has 9 Si (3 at 2.49 and 6 at 2.60 Å). Si has 4 Si (2 at 2.35 and 2 at 2.38 Å) and 3 Ir (1 at 2.49 and 2 at 2.60 Å).", "Formation energy: 0.097 eV per atom, from fcc Ir (space group Fm-3m) and Si (space group Fd-3m).", "Magnetism: no moments. No lower state came from starting with parallel or opposed spins.", "Band gap (r²SCAN+rVV10): none, so it is a metal. The density of states at the Fermi level, averaged over about 0.1 eV, is 0.70 per eV per atom.", "In r²SCAN+rVV10 it is a metal with spin–orbit coupling and without it. The coupling lowers the density of states at the Fermi level by 0.02 per eV per atom, to 0.68.", "In r²SCAN+rVV10 the coupling raises the formation energy by 0.005 eV per atom, to 0.102."]}, "run_times": {"this_calculation": ["The learned potential PET-MAD, first guess at the structure, which DFT may not use (8 atoms): 11 s on 4 vCPUs (Intel Xeon).", "r²SCAN+rVV10 single point, 6 runs (8 atoms): from 5 s (384 k-points, light settings) to 11 s (384 k-points, spin-polarised, light settings) on 4 vCPUs (AMD EPYC), summing to 50 s.", "r²SCAN+rVV10 single point, 4 runs (16 atoms, 192 k-points, spin-polarised, light settings): 8 to 12 s each on 16 vCPUs, summing to 39 s.", "r²SCAN+rVV10 relaxation, 2 runs (8 atoms): 7 s (968 k-points, 5 steps) and 15 s (384 k-points, 6 steps) on 16 vCPUs.", "r²SCAN+rVV10 single point with band energies (8 atoms, 486 k-points, bands at 162 k-points): 6 s on 16 vCPUs (AMD EPYC).", "r²SCAN+rVV10 single point with density of states (8 atoms, 180 k-points, 1,440-point k-mesh for the density of states): 9 s on 4 vCPUs (AMD EPYC).", "r²SCAN+rVV10+SOC single point with density of states (8 atoms, 180 k-points, 1,440-point k-mesh for the density of states): 12 s on 16 vCPUs (AMD EPYC).", "Together these used 26 vCPU-minutes."]}}